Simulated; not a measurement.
{"formula": "Ba2Cu2Te2S", "space_group": "C2/m", "property": "band gap under pressure", "method": {"name": "r²SCAN+rVV10, from cells of slightly less and more volume with the shape and atoms relaxed, at 0 K", "program": "dft", "known_error": "In our tests of r²SCAN on nine mostly stiff crystals without moments, the gap's dE/d ln V was on average 1.0 eV from the measured one and its dE/dP 7 meV per GPa, though a soft crystal's error per GPa can be many times that."}, "notes": ["The slopes leave out spin–orbit coupling, which can change them.", "The remaining notes are on the crystal's structure and ground state.", "r²SCAN+rVV10 puts Cu's and Ag's filled d levels too high, so such a compound's gap is typically 0.6 to 1.1 eV too narrow, and can close.", "With spin–orbit coupling a gap in r²SCAN+rVV10 is usually too narrow, so it needn't be nearer the real one than the gap without."], "caution": "Some of these results are doubtful; see the notes after them.", "values": {"gap_slope_with_pressure_meV_per_GPa": -21.9, "gap_slope_with_log_volume_eV": 1.02, "least_direct_gap_slope_with_log_volume_eV": 0.68, "hydrostatic_bulk_modulus_GPa": 46.3}, "structure": {"cell": {"a": 12.749, "b": 4.339, "c": 8.032, "beta": 121.05}, "sites": [["Ba", "4i", 0.4572, 0, 0.7068], ["Cu", "4i", 0.2044, 0, 0.0657], ["Te", "4i", 0.1868, 0, 0.7189], ["S", "2a", 0, 0, 0]], "relaxed_in": "r²SCAN+rVV10", "starting_structure": "a calculated one from the Alexandria database"}, "ground_state": {"method": "r²SCAN+rVV10", "program": "dft", "energy_above_hull_meV_per_atom": 31, "band_gap_eV": 1.08, "band_gap_with_spin_orbit_eV": 0.95, "magnetic_order": "none"}, "notes_on_the_results": {"notes": ["With 2% less and more volume (steps of 0.02 in ln V), and the shape and atoms relaxed, the pressure changes by +0.97 and −0.88 GPa, which is a bulk modulus of 46.3 GPa. Each 1% of volume changes a by 0.32%, b by 0.28% and c by 0.41%, and the angles too.", "The r²SCAN+rVV10 gap changes by −22 meV when squeezed and by +19 meV when stretched, so dE/d ln V is 1.02 eV and dE/dP is −21.9 meV per GPa.", "The least direct gap changes by −14 meV when squeezed and by +13 meV when stretched, so its dE/d ln V is 0.68 eV and its dE/dP is −14.6 meV per GPa.", "A slope of under 1 eV in the volume is within the method's error, so even its sign is unsure."]}, "run_times": {"this_property": ["r²SCAN+rVV10 relaxation in a fixed cell, 7 runs (7 atoms, 200 k-points): from 10 s (3 steps) to 14 s (4 steps) on 16 vCPUs (AMD EPYC), summing to 85 s.", "r²SCAN+rVV10 single point with band energies, 3 runs (7 atoms): from 12 s (60 k-points, bands at 62 k-points) to 12 s (48 k-points, bands at 63 k-points) on 4 vCPUs (AMD EPYC), summing to 36 s.", "Together these used 25 vCPU-minutes."]}}